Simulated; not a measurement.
{"pair": "La–W", "atomic_numbers": [57, 74], "series": ["Short-range repulsion between La and another atom", "Short-range repulsion between W and another atom"], "about": "The energy of two neutral atoms as they're pushed together, over that of the separate atoms in the same method. It sets how an ion scatters and slows in plasma etching, sputtering and implantation. Each value is that of the lowest electronic state found with the nuclei at rest. A real collision can be too fast to stay in that state, and can eject electrons, and in a solid the neighbours change the last few eV.", "method": "All-electron calculations in PySCF, spin-unrestricted, with scalar relativity (spin-free X2C), Gaussian nuclei, density fitting and no spin–orbit coupling. The basis is Dyall's uncontracted all-electron triple-zeta one, to which we added even-tempered diffuse functions, and d and f functions in its gaps. It has no counterpoise correction. Of the functionals, r²SCAN is the main one, and only ωB97M-V has a term for dispersion.", "search": "At each distance r²SCAN searched the spins and the numbers of filled σ, π, δ and φ orbitals, in the like double-zeta basis, with real orbitals and the symmetry C2v. It moved one electron at a time, tried the neighbouring distances' configurations and orbitals, and tried opposite spins on the two atoms. The other methods ranked up to twelve of its configurations within 2 eV of its lowest, in that basis. Its own lowest few and each of theirs were then run in the triple-zeta basis, where each method gives its lowest. They all start from r²SCAN's orbitals, so they can miss a state that it puts higher or lacks, as where Hartree–Fock would part the two spins further, or slide into another of the same symmetry. No solution's stability was tested, so one may be a saddle point, and too high. For each free atom, up to eight within 2 eV were run in every method. A d-block atom was also run from every high-spin filling of its s and d orbitals, and of their hybrids. Under about 100 eV, Hartree–Fock then made a like search of its own for the pair, and gives the lower of its two results. MP2 and CCSD(T) weren't run on that search's states.", "correlated_methods": "CCSD(T) is unrestricted MP2 in the triple-zeta basis, plus the difference between CCSD(T) and MP2 in the double-zeta one, without its highest empty orbitals. For the pair it's the lowest over the configurations that are lowest in r²SCAN, ωB97M-V or MP2. A run with an amplitude over 0.6 has broken down, and isn't counted, for the pair or for an atom. CCSD(T) also needs the same Hartree–Fock determinant in both bases. So under 100 eV it isn't given where a jump in the difference between their MP2 correlation energies suggests otherwise, as at about 0.2% of points. MP2 and CCSD(T) correlate the outer 37 of the 131 electrons, and are given only at distances where a gap still lies between those and the rest. In MP2 tests of four heavy pairs that freeze shallow shells, that raised the repulsion by up to 4% at 20 to 110 eV, and by up to 16% at a few eV.", "formulas": "ZBL, Kr–C and Molière aren't calculations of this pair. They're the general screened Coulomb formulas that simulators of sputtering and implantation use, with the last two on Firsov's screening length, as in SDTrimSP's manual (Mutzke et al., report IPP 2019-02).", "numerical_checks": "A sample of 89 pairs was searched again, about twice as widely. Atoms with open d shells are the hardest to search, and there is one such atom in 39 of those pairs, and two in 14. Of the sample's 1845 distances, the second search was over 0.05 eV lower at 5 (at worst by 0.08 eV, for Mg–La at 2.2 Å, or 4% of its energy of 2.11 eV), and the first at 4 (at worst by 0.12 eV, for Br–Zr at 2 Å, or 7.1% of its energy of -1.67 eV). At 24 test geometries of 12 pairs, a much finer grid, exact integrals on the same density, and dropping fewer nearly dependent functions each moved r²SCAN's repulsion by at most 0.004 eV, and at most 0.7%.", "lab_check": "This sort of pair hasn't been checked against measurements, which we have only for pairs of noble gases. Pairs of noble gases missed our check against 26 curves of 14 pairs, which were fitted to the scattering of fast beams between 1954 and 1974, and mostly come from one review (Leonas, Sov. Phys. Usp. 15, 266 (1973)). At the middles of those curves, from 0.4 to 78 eV, r²SCAN's closest approach is off by a mean 5.4% (the mark was 5%, the signed mean is +3.7% and the worst 13%), CCSD(T)'s by 5.4% and the ZBL formula's by 9.7%. In its changes between pairs, of a mean 0.61 Å, r²SCAN is off by 21% (the mark was a third), with the right sign in 219 of the 222 over 0.1 Å.", "doubts": ["CCSD(T) puts the free La atom's configuration that is lowest in r²SCAN 0.4 eV over another. So the two methods' curves end in unlike atoms, and r²SCAN's last few eV are less sure, as are the formulas' errors against them.", "All the methods lack spin–orbit coupling, which is strong in W. In rough tests of six pairs with W, Pt, Pb or Bi (smeared r²SCAN without spin, in the double-zeta basis), it raised the repulsion by 8 to 48% at 2 to 5 eV, and moved it by up to 5% near 35 eV, and by at most 0.6% over 200 eV. So the last few eV are probably too low, and the free atom's spin needn't be the real one's.", "Some of these results are doubtful; see the notes after them."], "free_atoms_in_r²SCAN": {"La": {"spin": 3, "highest_filled_level_eV": -2.94, "spin_in_other_methods": {"LDA": 1, "PBE0": 1, "ωB97M-V": 1, "MP2": 1, "CCSD(T)": 1}}, "W": {"spin": 6, "highest_filled_level_eV": -4.3}}, "energies_eV": [{"distance_Å": 0.4, "r²SCAN": 8751.0, "LDA": 8730.4, "PBE0": 8746.3, "ωB97M-V": 8750.3, "Hartree–Fock": 8760.4, "MP2": 8758.2, "CCSD(T)": 8759.1, "ZBL": 9947.8, "Kr–C": 8594.1, "Molière": 10463.6}, {"distance_Å": 0.45, "r²SCAN": 6052.6, "LDA": 6036.0, "PBE0": 6049.8, "ωB97M-V": 6053.1, "Hartree–Fock": 6063.2, "ZBL": 6996.6, "Kr–C": 5963.4, "Molière": 7540.3}, {"distance_Å": 0.5, "r²SCAN": 4336.3, "LDA": 4322.2, "PBE0": 4334.8, "ωB97M-V": 4337.6, "Hartree–Fock": 4349.2, "ZBL": 5034.3, "Kr–C": 4232.7, "Molière": 5515.0}, {"distance_Å": 0.6, "r²SCAN": 2375.9, "LDA": 2363.9, "PBE0": 2375.8, "ωB97M-V": 2378.1, "Hartree–Fock": 2394.0, "ZBL": 2747.7, "Kr–C": 2249.0, "Molière": 3045.3}, {"distance_Å": 0.7, "r²SCAN": 1356.7, "LDA": 1347.1, "PBE0": 1357.7, "ωB97M-V": 1359.2, "Hartree–Fock": 1375.8, "MP2": 1364.2, "CCSD(T)": 1368.2, "ZBL": 1581.2, "Kr–C": 1260.1, "Molière": 1732.5}, {"distance_Å": 0.8, "r²SCAN": 802.2, "LDA": 794.0, "PBE0": 803.4, "ωB97M-V": 804.2, "Hartree–Fock": 820.8, "MP2": 805.0, "CCSD(T)": 810.1, "ZBL": 946.8, "Kr–C": 732.8, "Molière": 1006.7}, {"distance_Å": 0.9, "r²SCAN": 491.8, "LDA": 484.6, "PBE0": 493.0, "ωB97M-V": 493.4, "Hartree–Fock": 508.3, "MP2": 493.8, "CCSD(T)": 498.2, "ZBL": 585.3, "Kr–C": 437.7, "Molière": 594.3}, {"distance_Å": 1.0, "r²SCAN": 306.4, "LDA": 300.1, "PBE0": 307.5, "ωB97M-V": 307.9, "Hartree–Fock": 321.9, "MP2": 307.5, "CCSD(T)": 311.7, "ZBL": 371.7, "Kr–C": 266.6, "Molière": 355.3}, {"distance_Å": 1.1, "r²SCAN": 192.1, "LDA": 186.6, "PBE0": 193.0, "ωB97M-V": 193.2, "Hartree–Fock": 205.9, "MP2": 192.4, "CCSD(T)": 196.1, "ZBL": 241.7, "Kr–C": 164.7, "Molière": 214.5}, {"distance_Å": 1.2, "r²SCAN": 121.4, "LDA": 116.7, "PBE0": 122.1, "ωB97M-V": 122.2, "Hartree–Fock": 133.3, "MP2": 121.6, "CCSD(T)": 124.6, "ZBL": 160.6, "Kr–C": 102.9, "Molière": 130.6}, {"distance_Å": 1.3, "r²SCAN": 76.32, "LDA": 72.15, "PBE0": 76.92, "ωB97M-V": 77.06, "Hartree–Fock": 87.12, "MP2": 76.22, "CCSD(T)": 78.99, "ZBL": 108.8, "Kr–C": 64.82, "Molière": 80.08}, {"distance_Å": 1.4, "r²SCAN": 47.07, "LDA": 43.4, "PBE0": 47.49, "ωB97M-V": 47.5, "Hartree–Fock": 56.46, "MP2": 46.74, "CCSD(T)": 49.14, "ZBL": 75.0, "Kr–C": 41.13, "Molière": 49.39}, {"distance_Å": 1.5, "r²SCAN": 28.04, "LDA": 24.72, "PBE0": 28.37, "ωB97M-V": 28.39, "Hartree–Fock": 36.59, "MP2": 27.4, "CCSD(T)": 29.65, "ZBL": 52.52, "Kr–C": 26.25, "Molière": 30.62}, {"distance_Å": 1.6, "r²SCAN": 15.82, "LDA": 12.77, "PBE0": 16.08, "ωB97M-V": 16.12, "Hartree–Fock": 23.72, "MP2": 14.86, "CCSD(T)": 17.03, "ZBL": 37.3, "Kr–C": 16.83, "Molière": 19.07}, {"distance_Å": 1.8, "r²SCAN": 3.311, "LDA": 0.646, "PBE0": 3.463, "ωB97M-V": 3.479, "Hartree–Fock": 9.469, "MP2": 1.869, "CCSD(T)": 3.911, "ZBL": 19.5, "Kr–C": 7.005, "Molière": 7.477}, {"distance_Å": 2.0, "r²SCAN": -1.699, "LDA": -4.032, "PBE0": -1.57, "ωB97M-V": -1.506, "Hartree–Fock": 3.886, "MP2": -2.357, "CCSD(T)": -1.327, "ZBL": 10.59, "Kr–C": 2.953, "Molière": 2.969}, {"distance_Å": 2.2, "r²SCAN": -2.963, "LDA": -5.164, "PBE0": -2.878, "ωB97M-V": -2.743, "Hartree–Fock": 1.825, "MP2": -3.677, "CCSD(T)": -2.811, "ZBL": 5.918, "Kr–C": 1.257, "Molière": 1.191}], "closest_approach": {"about": "The turning point of a head-on collision with that energy in the centre-of-mass frame, by interpolating each method's energies.", "values": [{"energy_eV": 1, "distance_Å": {"r²SCAN": 1.866, "LDA": 1.79, "PBE0": 1.871, "ωB97M-V": 1.872, "MP2": 1.827, "CCSD(T)": 1.884, "ZBL": 2.852, "Kr–C": 2.254, "Molière": 2.238}, "formulas'_errors_in_%_of_r²SCAN's_distance": {"ZBL": 52.8, "Kr–C": 20.8, "Molière": 19.9}, "of_the_methods_but_Hartree–Fock": {"spread_in_%_of_r²SCAN's_distance": 5.0, "against_ZBL": "all stop the atoms closer together"}}, {"energy_eV": 3, "distance_Å": {"r²SCAN": 1.808, "LDA": 1.743, "PBE0": 1.812, "ωB97M-V": 1.813, "Hartree–Fock": 2.065, "MP2": 1.77, "CCSD(T)": 1.824, "ZBL": 2.443, "Kr–C": 1.996, "Molière": 1.998}, "formulas'_errors_in_%_of_r²SCAN's_distance": {"ZBL": 35.1, "Kr–C": 10.4, "Molière": 10.5}, "of_the_methods_but_Hartree–Fock": {"spread_in_%_of_r²SCAN's_distance": 4.5, "against_ZBL": "all stop the atoms closer together"}}, {"energy_eV": 10, "distance_Å": {"r²SCAN": 1.671, "LDA": 1.632, "PBE0": 1.674, "ωB97M-V": 1.674, "Hartree–Fock": 1.788, "MP2": 1.654, "CCSD(T)": 1.684, "ZBL": 2.019, "Kr–C": 1.718, "Molière": 1.738}, "formulas'_errors_in_%_of_r²SCAN's_distance": {"ZBL": 20.8, "Kr–C": 2.8, "Molière": 4.0}, "of_the_methods_but_Hartree–Fock": {"spread_in_%_of_r²SCAN's_distance": 3.1, "against_ZBL": "all stop the atoms closer together"}}, {"energy_eV": 30, "distance_Å": {"r²SCAN": 1.487, "LDA": 1.467, "PBE0": 1.489, "ωB97M-V": 1.49, "Hartree–Fock": 1.546, "MP2": 1.484, "CCSD(T)": 1.498, "ZBL": 1.666, "Kr–C": 1.47, "Molière": 1.504}, "formulas'_errors_in_%_of_r²SCAN's_distance": {"ZBL": 12.0, "Kr–C": -1.2, "Molière": 1.1}, "of_the_methods_but_Hartree–Fock": {"spread_in_%_of_r²SCAN's_distance": 2.1, "against_ZBL": "all stop the atoms closer together"}}, {"energy_eV": 100, "distance_Å": {"r²SCAN": 1.242, "LDA": 1.232, "PBE0": 1.243, "ωB97M-V": 1.244, "Hartree–Fock": 1.268, "MP2": 1.242, "CCSD(T)": 1.249, "ZBL": 1.322, "Kr–C": 1.206, "Molière": 1.254}, "formulas'_errors_in_%_of_r²SCAN's_distance": {"ZBL": 6.5, "Kr–C": -2.9, "Molière": 1.0}, "of_the_methods_but_Hartree–Fock": {"spread_in_%_of_r²SCAN's_distance": 1.3, "against_ZBL": "all stop the atoms closer together"}}, {"energy_eV": 300, "distance_Å": {"r²SCAN": 1.004, "LDA": 1.0, "PBE0": 1.005, "ωB97M-V": 1.006, "Hartree–Fock": 1.016, "MP2": 1.005, "CCSD(T)": 1.008, "ZBL": 1.049, "Kr–C": 0.976, "Molière": 1.033}, "formulas'_errors_in_%_of_r²SCAN's_distance": {"ZBL": 4.4, "Kr–C": -2.8, "Molière": 2.9}, "of_the_methods_but_Hartree–Fock": {"spread_in_%_of_r²SCAN's_distance": 0.8, "against_ZBL": "all stop the atoms closer together"}}, {"energy_eV": 1000, "distance_Å": {"r²SCAN": 0.757, "LDA": 0.756, "PBE0": 0.757, "ωB97M-V": 0.758, "Hartree–Fock": 0.761, "MP2": 0.758, "CCSD(T)": 0.759, "ZBL": 0.789, "Kr–C": 0.742, "Molière": 0.801}, "formulas'_errors_in_%_of_r²SCAN's_distance": {"ZBL": 4.2, "Kr–C": -2.0, "Molière": 5.8}, "of_the_methods_but_Hartree–Fock": {"spread_in_%_of_r²SCAN's_distance": 0.5, "against_ZBL": "all stop the atoms closer together"}}, {"energy_eV": 3000, "distance_Å": {"r²SCAN": 0.56, "LDA": 0.559, "PBE0": 0.56, "ωB97M-V": 0.56, "Hartree–Fock": 0.561, "ZBL": 0.585, "Kr–C": 0.553, "Molière": 0.603}, "formulas'_errors_in_%_of_r²SCAN's_distance": {"ZBL": 4.4, "Kr–C": -1.2, "Molière": 7.6}, "of_the_methods_but_Hartree–Fock": {"spread_in_%_of_r²SCAN's_distance": 0.1, "against_ZBL": "all stop the atoms closer together"}}]}, "momentum_transfer_cross_section": {"about": "The classical scattering integral of 1 − cos θ over the impact area, at that energy in the centre-of-mass frame, by our own quadrature. A calculated curve counts only where it's positive, so the pair's attraction is left out. The nuclear stopping is the energy that the moving atom loses to one at rest, integrated over the impact area, and so is that area times half its loss in a head-on collision. It's for the elements' mean masses, and leaves out electronic stopping.", "values": [{"energy_eV": 100, "area_Å²": {"r²SCAN": 5.48, "LDA": 5.39, "PBE0": 5.49, "ωB97M-V": 5.5, "MP2": 5.49, "CCSD(T)": 5.55, "ZBL": 6.29, "Kr–C": 5.14, "Molière": 5.49}, "formulas'_errors_in_%_of_r²SCAN's_area": {"ZBL": 14.7, "Kr–C": -6.3, "Molière": 0.2}, "nuclear_stopping": {"La on W": {"energy_in_the_laboratory_eV": 176, "eV_Å²": {"r²SCAN": 472.0, "ZBL": 541.0}}, "W on La": {"energy_in_the_laboratory_eV": 232, "eV_Å²": {"r²SCAN": 624.0, "ZBL": 716.0}}}}, {"energy_eV": 300, "area_Å²": {"r²SCAN": 3.69, "LDA": 3.65, "PBE0": 3.69, "ωB97M-V": 3.7, "MP2": 3.7, "CCSD(T)": 3.72, "ZBL": 4.02, "Kr–C": 3.45, "Molière": 3.81}, "formulas'_errors_in_%_of_r²SCAN's_area": {"ZBL": 9.1, "Kr–C": -6.5, "Molière": 3.3}, "nuclear_stopping": {"La on W": {"energy_in_the_laboratory_eV": 527, "eV_Å²": {"r²SCAN": 952.0, "ZBL": 1040.0}}, "W on La": {"energy_in_the_laboratory_eV": 697, "eV_Å²": {"r²SCAN": 1260.0, "ZBL": 1370.0}}}}, {"energy_eV": 1000, "area_Å²": {"r²SCAN": 2.17, "LDA": 2.16, "PBE0": 2.17, "ωB97M-V": 2.17, "MP2": 2.17, "CCSD(T)": 2.18, "ZBL": 2.34, "Kr–C": 2.06, "Molière": 2.37}, "formulas'_errors_in_%_of_r²SCAN's_area": {"ZBL": 7.8, "Kr–C": -5.0, "Molière": 9.4}, "nuclear_stopping": {"La on W": {"energy_in_the_laboratory_eV": 1756, "eV_Å²": {"r²SCAN": 1860.0, "ZBL": 2010.0}}, "W on La": {"energy_in_the_laboratory_eV": 2323, "eV_Å²": {"r²SCAN": 2470.0, "ZBL": 2660.0}}}}, {"energy_eV": 3000, "area_Å²": {"r²SCAN": 1.23, "LDA": 1.22, "PBE0": 1.23, "ωB97M-V": 1.23, "ZBL": 1.33, "Kr–C": 1.18, "Molière": 1.4}, "formulas'_errors_in_%_of_r²SCAN's_area": {"ZBL": 8.3, "Kr–C": -3.4, "Molière": 14.3}, "nuclear_stopping": {"La on W": {"energy_in_the_laboratory_eV": 5267, "eV_Å²": {"r²SCAN": 3170.0, "ZBL": 3430.0}}, "W on La": {"energy_in_the_laboratory_eV": 6970, "eV_Å²": {"r²SCAN": 4190.0, "ZBL": 4540.0}}}}]}, "electronic_states": {"about": "In r²SCAN. The screening is the energy as a share of the bare nuclei's repulsion. The spin is the excess of electrons with one spin over those with the other, or 2S. Where S² is well over S(S + 1), the determinant mixes several spin states, and its spin needn't be the true ground state's. Other methods' spins are given where their lowest configuration's differs. A dipole is positive if the second atom's end is. The next configuration's energy is over the lowest's, and is given only where one that was run lies within 1 eV. It has to differ in its numbers of σ, π, δ or φ electrons, or of doubly filled orbitals.", "values": [{"distance_Å": 0.4, "screening": 0.0576, "electrons": "46 σ, 53 π, 24 δ, 8 φ", "spin": 1, "S²": 0.76, "highest_filled_level_eV": -3.65, "dipole_D": -1.74, "spin_in_other_methods": {"Hartree–Fock": 3}, "next_configuration_eV": 0.82, "starts_tried": 11}, {"distance_Å": 0.45, "screening": 0.0448, "electrons": "46 σ, 53 π, 24 δ, 8 φ", "spin": 1, "S²": 0.76, "highest_filled_level_eV": -2.76, "dipole_D": -3.16, "starts_tried": 9}, {"distance_Å": 0.5, "screening": 0.0357, "electrons": "46 σ, 53 π, 24 δ, 8 φ", "spin": 1, "S²": 0.76, "highest_filled_level_eV": -2.54, "dipole_D": -3.73, "starts_tried": 11}, {"distance_Å": 0.6, "screening": 0.0235, "electrons": "46 σ, 52 π, 25 δ, 8 φ", "spin": 1, "S²": 0.76, "highest_filled_level_eV": -1.74, "dipole_D": -1.45, "next_configuration_eV": 0.07, "starts_tried": 22}, {"distance_Å": 0.7, "screening": 0.0156, "electrons": "46 σ, 54 π, 25 δ, 6 φ", "spin": 5, "S²": 8.77, "highest_filled_level_eV": -3.88, "dipole_D": -4.88, "next_configuration_eV": 0.83, "starts_tried": 28}, {"distance_Å": 0.8, "screening": 0.0106, "electrons": "46 σ, 56 π, 25 δ, 4 φ", "spin": 1, "S²": 0.76, "highest_filled_level_eV": -2.83, "dipole_D": -4.87, "next_configuration_eV": 0.69, "starts_tried": 17}, {"distance_Å": 0.9, "screening": 0.00729, "electrons": "47 σ, 56 π, 24 δ, 4 φ", "spin": 1, "S²": 0.75, "highest_filled_level_eV": -2.57, "dipole_D": 0.94, "next_configuration_eV": 0.99, "starts_tried": 11}, {"distance_Å": 1.0, "screening": 0.00504, "electrons": "47 σ, 56 π, 24 δ, 4 φ", "spin": 1, "S²": 0.75, "highest_filled_level_eV": -2.9, "dipole_D": -0.17, "starts_tried": 10}, {"distance_Å": 1.1, "screening": 0.00348, "electrons": "47 σ, 56 π, 24 δ, 4 φ", "spin": 1, "S²": 0.75, "highest_filled_level_eV": -3.81, "dipole_D": -1.61, "starts_tried": 8}, {"distance_Å": 1.2, "screening": 0.0024, "electrons": "47 σ, 56 π, 24 δ, 4 φ", "spin": 1, "S²": 0.75, "highest_filled_level_eV": -4.64, "dipole_D": -1.88, "next_configuration_eV": 0.45, "starts_tried": 30}, {"distance_Å": 1.3, "screening": 0.00163, "electrons": "48 σ, 55 π, 24 δ, 4 φ", "spin": 1, "S²": 0.76, "highest_filled_level_eV": -4.18, "dipole_D": -1.51, "next_configuration_eV": 0.39, "starts_tried": 38}, {"distance_Å": 1.4, "screening": 0.00108, "electrons": "48 σ, 56 π, 23 δ, 4 φ", "spin": 1, "S²": 0.75, "highest_filled_level_eV": -4.22, "dipole_D": -1.45, "next_configuration_eV": 0.38, "starts_tried": 35}, {"distance_Å": 1.5, "screening": 0.000693, "electrons": "48 σ, 56 π, 23 δ, 4 φ", "spin": 1, "S²": 0.75, "highest_filled_level_eV": -3.56, "dipole_D": -1.44, "next_configuration_eV": 0.93, "starts_tried": 39}, {"distance_Å": 1.6, "screening": 0.000417, "electrons": "48 σ, 56 π, 23 δ, 4 φ", "spin": 1, "S²": 0.75, "highest_filled_level_eV": -3.05, "dipole_D": -1.55, "starts_tried": 40}, {"distance_Å": 1.8, "screening": 9.81e-05, "electrons": "49 σ, 56 π, 22 δ, 4 φ", "spin": 1, "S²": 1.51, "highest_filled_level_eV": -2.87, "dipole_D": -4.89, "spin_in_other_methods": {"PBE0": 3, "ωB97M-V": 3, "Hartree–Fock": 3}, "next_configuration_eV": 0.04, "starts_tried": 45}, {"distance_Å": 2.0, "screening": -5.59e-05, "electrons": "49 σ, 56 π, 22 δ, 4 φ", "spin": 1, "S²": 1.77, "highest_filled_level_eV": -3.45, "dipole_D": -5.41, "spin_in_other_methods": {"LDA": 3, "PBE0": 3, "ωB97M-V": 3, "Hartree–Fock": 3, "CCSD(T)": 3}, "next_configuration_eV": 0.6, "starts_tried": 41}, {"distance_Å": 2.2, "screening": -0.000107, "electrons": "49 σ, 56 π, 22 δ, 4 φ", "spin": 3, "S²": 3.9, "highest_filled_level_eV": -3.52, "dipole_D": -5.36, "spin_in_other_methods": {"MP2": 1}, "next_configuration_eV": 0.61, "starts_tried": 46}]}, "convergence_with_the_basis": [{"distance_Å": 0.6, "r²SCAN_eV": {"double_zeta": 2419.1, "triple_zeta": 2375.9, "quadruple_zeta": 2359.4}, "triple_over_quadruple_in_%": 0.7}, {"distance_Å": 1.0, "r²SCAN_eV": {"double_zeta": 314.5, "triple_zeta": 306.4, "quadruple_zeta": 303.0}, "triple_over_quadruple_in_%": 1.1}, {"distance_Å": 1.5, "r²SCAN_eV": {"double_zeta": 28.68, "triple_zeta": 28.04, "quadruple_zeta": 27.49}, "triple_over_quadruple_in_%": 2.0}, {"distance_Å": 1.8, "r²SCAN_eV": {"double_zeta": 3.606, "triple_zeta": 3.311, "quadruple_zeta": 3.162}, "triple_over_quadruple_in_%": 4.7}], "against_VASP": {"about": "How close VASP's PAW files can come. These are other runs than those above: r²SCAN without spin and with Fermi smearing of 0.3 eV, for the pair and its atoms, so that both codes treat spin and occupations alike. The values are free energies. VASP had its PBE-made files, a cubic box of 11 Å and the stated cutoff. Its error is against PySCF with all electrons, and includes those of its frozen cores, its overlapping spheres, its cutoff and its box, and that of PySCF's basis. The box's reached 3.5% in tests with Cs, at 3 eV. VASP's error is given as a percentage only where the all-electron repulsion is over 3 eV. A null is a run that didn't converge or finish, as VASP's may not where its spheres overlap far.", "values": [{"distance_Å": 1.1, "all_electrons_eV": 189.7, "VASP_eV": {"La_s and W at 400 eV": 103.1, "La and W_sv at 400 eV": 152.6, "La_GW and W_sv_GW at 900 eV": 189.2}, "error_in_%": {"La_s and W at 400 eV": -45.7, "La and W_sv at 400 eV": -19.6, "La_GW and W_sv_GW at 900 eV": -0.3}}, {"distance_Å": 1.2, "all_electrons_eV": 118.9, "VASP_eV": {"La_s and W at 400 eV": 73.11, "La and W_sv at 400 eV": 106.7, "La_GW and W_sv_GW at 900 eV": 121.6}, "error_in_%": {"La_s and W at 400 eV": -38.5, "La and W_sv at 400 eV": -10.2, "La_GW and W_sv_GW at 900 eV": 2.3}}, {"distance_Å": 1.3, "all_electrons_eV": 73.55, "VASP_eV": {"La_s and W at 400 eV": 50.58, "La and W_sv at 400 eV": 72.6, "La_GW and W_sv_GW at 900 eV": 76.25}, "error_in_%": {"La_s and W at 400 eV": -31.2, "La and W_sv at 400 eV": -1.3, "La_GW and W_sv_GW at 900 eV": 3.7}}, {"distance_Å": 1.4, "all_electrons_eV": 44.38, "VASP_eV": {"La_s and W at 400 eV": 33.9, "La and W_sv at 400 eV": 46.84, "La_GW and W_sv_GW at 900 eV": 46.18}, "error_in_%": {"La_s and W at 400 eV": -23.6, "La and W_sv at 400 eV": 5.5, "La_GW and W_sv_GW at 900 eV": 4.1}}, {"distance_Å": 1.5, "all_electrons_eV": 25.47, "VASP_eV": {"La_s and W at 400 eV": 21.59, "La and W_sv at 400 eV": 27.74, "La_GW and W_sv_GW at 900 eV": 26.4}, "error_in_%": {"La_s and W at 400 eV": -15.2, "La and W_sv at 400 eV": 8.9, "La_GW and W_sv_GW at 900 eV": 3.6}}, {"distance_Å": 1.6, "all_electrons_eV": 13.27, "VASP_eV": {"La_s and W at 400 eV": 12.43, "La and W_sv at 400 eV": 14.57, "La_GW and W_sv_GW at 900 eV": 13.65}, "error_in_%": {"La_s and W at 400 eV": -6.3, "La and W_sv at 400 eV": 9.8, "La_GW and W_sv_GW at 900 eV": 2.9}}, {"distance_Å": 1.8, "all_electrons_eV": 0.64, "VASP_eV": {"La_s and W at 400 eV": 1.055, "La and W_sv at 400 eV": 0.878, "La_GW and W_sv_GW at 900 eV": 0.652}}, {"distance_Å": 2.0, "all_electrons_eV": -3.948, "VASP_eV": {"La_s and W at 400 eV": -3.784, "La and W_sv at 400 eV": -3.879, "La_GW and W_sv_GW at 900 eV": -3.966}}, {"distance_Å": 2.2, "all_electrons_eV": -5.249, "VASP_eV": {"La_s and W at 400 eV": -5.279, "La and W_sv at 400 eV": -5.204, "La_GW and W_sv_GW at 900 eV": -5.253}}, {"distance_Å": 2.4, "all_electrons_eV": -5.289, "VASP_eV": {"La_s and W at 400 eV": -5.331, "La and W_sv at 400 eV": -5.25, "La_GW and W_sv_GW at 900 eV": -5.275}}]}, "notes_on_the_results": {"doubts": ["At 0.9, 1, 2.2 Å a coupled-cluster amplitude is over 0.25, so one determinant describes the pair poorly, and MP2 and CCSD(T) are less sure there.", "At 1.6, 1.8 Å MP2 is over 1.5 eV and over 10% from CCSD(T), so its second order isn't enough there."]}, "run_times": ["a free atom's levels in PySCF, in r²SCAN and then Hartree–Fock, to choose its frozen core, 2 runs (1 atoms): 18 to 38 s each on 16 vCPUs (AMD EPYC).", "all-electron runs of a free atom in PySCF: a search of its configurations in r²SCAN, and then LDA, PBE0, ωB97M-V, Hartree–Fock, MP2 and CCSD(T), 2 runs (1 atoms): 366 to 1,109 s each on 16 vCPUs (Intel Xeon).", "all-electron runs of the pair at each distance in PySCF: a search of its configurations in r²SCAN, and then LDA, PBE0, ωB97M-V, Hartree–Fock, MP2 and CCSD(T) (2 atoms): 22,663 s on 32 vCPUs (AMD EPYC).", "a search of the pair's configurations, in all-electron Hartree–Fock in PySCF (2 atoms): 7,887 s on 32 vCPUs (AMD EPYC).", "all-electron runs of a free atom in PySCF, from each high-spin filling of its s and d orbitals: r²SCAN, LDA, PBE0, ωB97M-V, Hartree–Fock, MP2 and CCSD(T), 2 runs (1 atoms): 236 to 570 s each on 16 vCPUs (AMD EPYC, Intel Xeon).", "all-electron r²SCAN single points without spin in PySCF, of the pair and its atoms (2 atoms): 472 s on 16 vCPUs (AMD EPYC)."]}